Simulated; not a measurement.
{"formula": "MgPtSi", "space_group": "Pnma", "property": "optical response and colour of a metal", "method": {"name": "r²SCAN", "program": "dft", "known_error": "In our tests on 21 metals, its reflectance near 633 nm missed the measured one by 4 percentage points in the median, but by 19 to 28 in copper, TiN and AuAl₂, and in an earlier test by 38 in VN."}, "notes": ["The spectrum is that of independent particles, without local fields or spin–orbit coupling. The free electrons' damping isn't calculated, but taken as 0.1 eV. The transitions between bands are smeared by 0.1 eV, and their lifetimes, which would smooth peaks and dips, are left out.", "A reflectance is a flat surface's at normal incidence, and the colour is that of its mirror reflection in daylight. They and ε are means over polarisations. The film is free-standing and has that mean ε, and the sunlight is AM1.5G. The sphere is far smaller than the wavelength, and a value for a range is a mean over photon energy. The dip is the lowest clear local minimum from 390 to 750 nm, and its place is only rough.", "The lowest plasmon is taken as the first energy at which ε₁ rises through zero with an ε₂ under 2, or under 5 if that zero is sharp. The strongest peak of energy loss can lie far higher. Over 8 eV ε₁ often grazes zero, so the plasmon can be many eV wide, and another zero could have counted. Its energy hasn't been tested against measurement."], "structure": {"cell": {"a": 6.537, "b": 4.076, "c": 7.207}, "sites": [["Mg", "4c", 0.0066, 0.25, 0.1819], ["Pt", "4c", 0.1755, 0.25, 0.5666], ["Si", "4c", 0.299, 0.25, 0.8815]], "relaxed_in": "r²SCAN", "starting_structure": "a calculated one from the Materials Cloud three-dimensional crystals database, as copied in the data set Massive Atomic Diversity"}, "values": {"unscreened_plasma_energy_of_free_electrons_eV": 4.82, "least_unscreened_plasma_energy_over_polarisations_eV": 3.16, "polarisation_of_plasmon_and_onset": "along b", "lowest_plasmon_eV": 18.53, "interband_onset_eV": null, "reflectance_percent": {"450 nm": 40, "550 nm": 56, "633 nm": 62, "650 nm": 61}, "permittivity_at_633_nm": {"ε1": -6.4, "ε2": 19}, "dip_in_reflectance": {"wavelength_nm": 390, "reflectance_percent": 33}, "interband_ε2": {"0.5 eV": 28, "0.75 eV": 28, "1 eV": 28, "1.25 eV": 26, "1.5 eV": 25, "2 eV": 18, "3 eV": 8.2, "5 eV": 8.0}, "plasmonic_quality_−ε1/ε2_at_633_nm": 0.34, "colour_CIELAB": {"L*": 80, "a*": 1, "b*": 17, "C*": 17}, "sunlight_absorbed_by_an_opaque_piece_percent": 42, "daylight_through_a_10_nm_film_percent": 33, "width_of_hyperbolic_range_eV": 0.0, "absorption_of_a_small_sphere_in_water_um2_per_um3": {"400 to 700 nm": 22, "700 to 1350 nm": 4.9}, "mean_interband_ε2_from_800_to_2500_nm": 27}, "ground_state": {"method": "r²SCAN", "program": "dft", "energy_above_hull_meV_per_atom": 2, "magnetic_order": "none"}, "notes_on_the_results": {"notes": ["The free electrons' plasma energy is 4.82 eV (3.2 along a, 5.9 along b and 5.0 along c). The plasmon is given for light polarised along b, where the crystal conducts best. That polarisation's ε₁ first rises through zero at 2.97 eV, but with an ε₂ of 6.4 that is too damped to count as a plasmon. The lowest zero that is sharp, or has little loss, is the plasmon at 18.53 eV.", "Up to 8 eV, the mean ε₂ of the transitions between bands has a local peak of 14 at 3.7 eV. For light polarised along b, the ε₂ of the transitions between bands is already over 1 at 0.3 eV, the lowest energy that is looked at, so no onset is given. A clear window, in which it stays under 1 just above the plasmon, is looked for only where the plasmon lies under 5 eV.", "At 633 nm, by axis, ε is 1.3 + 22i along a, −7.8 + 17i along b and −13 + 18i along c. Depending on the polarisation, it reflects 54% along a, 62% along b and 68% along c, a contrast of 14 points.", "Between 0.5 and 5 eV, a small sphere of it in water absorbs with its most prominent peak at 2.81 eV, where its cross-section for each volume is 29 μm² per μm³ and ε is −1.4 + 7.3i for the polarisation that absorbs most. By 5 eV that cross-section has risen further, to 63. The sphere's plasmon needs ε₁ near −3.5 and a small ε₂.", "From 0.65 eV to 2.03 eV, ε₁ is negative for one polarisation and positive for another, and that is the widest of several such stretches. But to count as hyperbolic it has to be larger in size than ε₂ in both, and no such range is 0.05 eV wide. Within that stretch it comes nearest at 0.92 eV, where ε is 14 + 21i along a, −33 + 32i along b and −6.0 + 43i along c."]}, "run_times": {"this_property": ["r²SCAN single point with independent-particle optics (12 atoms, 320 k-points, 78 empty bands): 27 min on 4 vCPUs (AMD EPYC)."]}}